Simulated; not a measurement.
{"formula": "Bi2Cu2InO4Te2", "space_group": "I4/mmm", "property": "plasma frequency and Fermi velocity", "method": {"name": "r²SCAN+rVV10", "program": "The DFT code and BoltzTraP2 26.3.1", "known_error": "In our tests on 28 metals, its plasma frequencies missed the measured ones by 13% in the median and were mostly too high, most of all in the magnets Fe and FeSn, at 1.7 and 2.6 times the measured."}, "notes": ["BoltzTraP2 interpolated the bands from 273 irreducible k-points. The sums over the Fermi surface are at 300 K, without spin–orbit coupling. The plasma frequency is Drude's, unscreened. All electrons are taken to have one mean free path λ, which isn't calculated. Correlations that make electrons heavier are left out."], "structure": {"cell": {"a": 3.842, "c": 26.303}, "sites": [["Bi", "4e", 0, 0, 0.4077], ["Cu", "4d", 0, 0.5, 0.25], ["In", "2a", 0, 0, 0], ["O", "8g", 0, 0.5, 0.0498], ["Te", "4e", 0, 0, 0.184]], "relaxed_in": "r²SCAN+rVV10", "starting_structure": "a calculated one from the Alexandria database"}, "values": {"plasma_frequency_eV": 2.72, "rms_fermi_velocity_1e5_m_per_s": 5.49, "resistivity_times_mean_free_path_1e-16_ohm_m2": 38.2, "lowest_plasma_frequency_eV": 0.5, "highest_plasma_frequency_eV": 3.31, "resistivity_times_mean_free_path_along_best_axis_1e-16_ohm_m2": 26.0, "resistivity_times_mean_free_path_along_worst_axis_1e-16_ohm_m2": 720}, "ground_state": {"method": "r²SCAN+rVV10", "program": "dft", "energy_above_hull_meV_per_atom": 11, "magnetic_order": "none"}, "notes_on_the_results": {"notes": ["The plasma frequency is 3.31 eV in the ab plane and 0.50 along c, with a root mean square of 2.72. On their own k-mesh, these sums have 0.17 states per eV and atom at the Fermi level.", "The resistivity times λ is 26.0 × 10⁻¹⁶ Ω m² in the ab plane and 720 along c, with a harmonic mean of 38.2.", "The remaining notes are on the crystal's structure and ground state.", "The ground state's Fermi level lies about 0.6 eV below a gap of about 0.3 eV, with 1 hole between them for every 11 atoms."]}, "run_times": {"this_property": ["r²SCAN+rVV10 single point with band energies, 5 runs (11 atoms, 256 k-points): from 9 s (bands at 119 k-points) to 24 s (bands at 320 k-points) on 16 vCPUs (AMD EPYC), summing to 81 s.", "BoltzTraP2, band interpolation and Boltzmann transport, 3 runs (11 atoms, 2 bands): from 3 s (51 irreducible k-points) to 4 s (273 irreducible k-points) on 4 vCPUs (AMD EPYC), summing to 10 s.", "Together these used 22 vCPU-minutes."]}}